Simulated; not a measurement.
{"film": "amorphous Ga–Zn oxide (Ga:Zn = 1:2)", "defect": "one added H", "series": "Added H atoms in amorphous Ga–Zn oxide (Ga:Zn = 1:2), from site to site", "method": "Plane-wave PAW DFT in our DFT code, at the one k-point (¼, ¼, ¼) and at the film's own fixed lattice. r²SCAN found the structures, with the middle of a smooth cutoff at 330 eV in the searches and then at 540 eV. HSE06, DD-PBE0 and HISS are single points at those structures, at 510 eV. DD-PBE0 has 1/ε∞ = 0.302 of exact exchange, by the film's calculated ε∞, and HISS is a double range-separated hybrid. An even number of electrons was relaxed without spin, and then tested for a lower magnetic state in r²SCAN, but in the hybrids only at saddles with a narrow gap. \"HSE06, relaxed\" is no single point, but has each structure converged again in HSE06. At each charge DFT relaxed starting structures about the site, and for a full shell that stayed there a learned potential proposed more. The lowest form at the site was taken, which needn't be the lowest in the cell. Where hops were searched, it then settled, step by step, into any lower minimum that it reaches with its electrons kept, either over less than 0.2 eV or, if that minimum is no hop away, by a way no higher than its lowest hop. Values are for the settled form unless they say otherwise. H was searched throughout one sphere, of radius 3.5 Å about an O, so its forms lie at different places. At +1 it's a hydroxyl. At −1 it was searched as H⁻ on metal, and separately as a hydroxyl beside two electrons that metals trap within 4.2 Å of the H, and a level takes the lower of those in each method unless it says otherwise. That second search mostly began by drawing two metals together as the O between them made way. It had no learned potential, hops or settling, so how fast its form arises is unknown, and charge 0 wasn't started from it. A hop moves an O or H by over 1.5 Å to another site, or changes what an H is bonded to. It keeps any trapped electrons at every minimum and saddle on its way, and in r²SCAN has a barrier back of at least 0.15 eV. Its barrier is r²SCAN's highest saddle over the start, with no zero-point energy or correction for images. Where it has several, those within 0.1 eV of that one were tested too, and some lower ones, as where its prefactor is large. Its rate adds the waiting time over any of them that lengthens the wait by a quarter or more in some method. An untested one may still be the slowest. A rate is along that one way, and counts no time in any minimum but the start. A hop's end may fall further. A single hop may be undone, so these aren't the activation energies of diffusion. Climbing-image nudged elastic bands (NEBs) ran towards the likeliest neighbouring minima. A saddle was sought at each hump, and any that converged was relaxed down both sides, until saddles, or NEBs with no hump, joined the two ends, or a few rounds had run. The lowest hops found are given, with each sort of end in turn. Rates are from harmonic transition-state theory with quantum modes and no thermal expansion, times Skodje and Truhlar's tunnelling factor for a parabolic barrier. A prefactor is one saddle's rate divided by exp(−barrier/kT), so it includes the zero-point energy, which the barrier leaves out. Every method's rate has r²SCAN's prefactor, in which any other mode within 15 cm⁻¹ of zero counts as 15. The modes are the whole cell's, at the lower cutoff. Structures and charges are r²SCAN's. In, Ga and Zn count as bonded to O within 2.65, 2.35 and 2.5 Å, and to H within 2.45, 2.2 and 2.25. A bond to O is broken or made if it passes that by 0.15 Å on both sides. Coordinates are in Å from the O, the vacant site, the H or the middle of two H.", "film's_making": "The film is modelled by 7 cubic, periodic and stoichiometric cells of 156 atoms, with no surface and no hydrogen of their own. A learned potential cooled each from a melt, at 30 K/ps from 1,900 to 700 K, at no pressure. Most compositions were cooled more slowly, but those like this one then tend to crystallise. 1 more of this film's cells was dropped for beginning to crystallise. r²SCAN relaxed the cells to zero pressure, though a cube keeps a shear stress of about 1 GPa, and aged them: it put a vacancy (neutral, and +2) or a proton at each O, or a hydride beside each metal atom, relaxed, undid that and relaxed again, and kept any form that was over 0.04 eV lower with no O–O or metal–metal bond. A wider search can still find lower ones. A sputtered or ALD film isn't made so, and its structure may differ.", "known_errors": "At 34 sites r²SCAN's search was repeated with twice the effort and another seed. Of their 50 lowest barriers, 37 stayed within 0.05 eV. The rest moved by a median of 24%, and three several-fold, mostly as the defect began in another form. At the full cutoff and with opposite finite differences, 12 hops' r²SCAN prefactors moved by 0.08 of a decade (root mean square; 20%), but the harmonic approximation itself wasn't tested. Converged again in cells eight times as large, in r²SCAN at the lower cutoff, 61 barriers moved by 0.10 eV (root mean square; 12% of their mean), and most where the defect rearranges the film widely. Nine more had saddles whose filled level lay over r²SCAN's conduction edge or within 0.3 eV of it, and at least four of those ionised. Even with their electrons kept at the defect, the nine fell by 25% on average (17% in HSE06 at those structures), and two by over 75%. At the same structures, 31 r²SCAN barriers differed in VASP by 0.05 eV (root mean square; 6%). Against the RPA at the same structures, 36 barriers of defects with H were on average 12% lower in r²SCAN, and 7 to 8% in HSE06 and DD-PBE0, while HISS's scattered by 12%. For 24 of bare vacancies, the root mean square difference was 5% in HSE06 and DD-PBE0, 10% in r²SCAN and 14% in HISS. ", "lab_check": "We found no measurement of single hops in a film, or of H⁻'s, so only H⁺'s long-range diffusion was tested. For H⁺ in crystalline In₂O₃, HSE06's diffusivity at 450 °C was 6 times the measured one, within our bar of 30 times, but its activation energy was 44% (0.21 eV) too high, which misses our bar of 25%. In amorphous InGaZnO₄, HSE06's diffusivity (a geometric mean of eight cells) was off from four measured ones by a factor of 12 (from the logarithms' root mean square), within the bar of 30, being about 12 times too low at 100 °C and 19 times too high at 400. Its activation energy was 54% (0.44 eV) over the slope through those four, which misses the bar of 25%, and the other methods' were 46 to 68% over. The search was widened after the first comparison, in which HSE06 had a factor of 14 and 61%. The four are from one study, by way of a later paper's figure, of films rich in H whose ratio we took to be 1:1:1, and don't lie on one line: deuterium's slope up to 200 °C is 0.89 eV, and H's from 300 °C is 1.29. In crystalline ZnO, where we set no bar as measured slopes disagree, HSE06's diffusivity at 300 °C was about 85 times two measured ones, which traps may lower. Models of films' anneals and transistors' drift that were built on like calculations have missed their tests against measurements.", "cell": {"atoms": "Ga24 Zn48 O84", "side_Å": 12.54, "film's_density_g/cm³": 5.14}, "site": "cell 6, site 147, an O that was chosen at random, apart from its cell's others, but its defect then led to a lower form of the cell, in which it needn't be a typical one", "charges": [{"charge": "+1", "start": {"hydrogen_is": "a hydroxyl", "hydrogen": [{"nearest_O_Å": 1.037, "next_O_Å": 1.5, "between_those_O_Å": 2.53, "nearest_O's_metals": "Ga at 1.88 Å (4 O), Zn at 1.98 Å (4 O)", "Bader_charge_e": 0.63}]}, "search": "30 relaxations at neighbouring places, 83 NEBs and 118 saddles, after pooling with another search in this cell", "hops": [{"hop": "the proton moves to another O", "saddles_on_the_way": 2, "at_the_highest": "a rearrangement on the way", "H_moves_Å": [0.93], "film's_change": {"furthest_move": "Ga by 1.19 Å", "move_over_0.5_Å": "1 Ga, 1 O and 2 Zn", "bonds_broken": "1 Ga–O", "bonds_made": "1 Ga–O and 2 Zn–O"}, "saddle": {"its_unstable_mode_moves_most": "Ga", "hydrogen": [{"nearest_O_Å": 0.995, "next_O_Å": 1.78, "between_those_O_Å": 2.76, "nearest_O's_metals": "Ga at 1.85 Å (4 O), Zn at 2.30 Å (4 O), Ga at 2.33 Å (5 O)", "Bader_charge_e": 0.61}], "atoms_within_3.5_Å_of_the_moving_H_xyz": "H 0.00 0.00 0.00; O -0.24 -0.75 -0.60; O -0.02 1.30 1.22; Ga -1.67 -0.07 -1.56; Ga 0.05 -2.29 1.12; Ga 1.41 2.16 0.48; O 1.70 -2.02 0.44; O -2.16 1.53 -0.87; Zn 1.60 -1.81 -1.48; Zn -0.62 0.42 2.80; O 2.50 1.27 -0.78; O -0.91 -1.47 2.38; Zn -2.05 2.06 1.00", "imaginary_wavenumber_cm⁻¹": 107}, "end": {"hydrogen_is": "a hydroxyl", "hydrogen": [{"nearest_O_Å": 0.984, "next_O_Å": 1.88, "between_those_O_Å": 2.83, "nearest_O's_metals": "Ga at 1.82 Å (4 O), Zn at 2.04 Å (4 O)", "Bader_charge_e": 0.62}]}, "end_over_the_start_eV": {"r²SCAN": 0.32, "HSE06": 0.37, "DD-PBE0": 0.41, "HISS": 0.49, "HSE06, relaxed": 0.37}, "barrier_eV": {"r²SCAN": 0.48, "HSE06": 0.55, "DD-PBE0": 0.58, "HISS": 0.66, "HSE06, relaxed": 0.55}, "barrier's_range_across_methods": {"eV": 0.18, "percent_of_their_mean": 32}, "zero-point_change_eV": -0.03, "rates": {"100 °C": {"prefactor_THz": 34.0, "log10_of_the_rate_per_second": {"r²SCAN": 7.0, "HSE06": 6.2, "DD-PBE0": 5.7, "HISS": 4.6, "HSE06, relaxed": 6.1}, "range_in_decades": 2.4, "H's_rate_over_D's": 0.8}, "250 °C": {"prefactor_THz": 36.0, "log10_of_the_rate_per_second": {"r²SCAN": 8.9, "HSE06": 8.3, "DD-PBE0": 7.9, "HISS": 7.2, "HSE06, relaxed": 8.3}, "range_in_decades": 1.7, "H's_rate_over_D's": 0.8}, "400 °C": {"prefactor_THz": 38.0, "log10_of_the_rate_per_second": {"r²SCAN": 10.0, "HSE06": 9.5, "DD-PBE0": 9.2, "HISS": 8.6, "HSE06, relaxed": 9.5}, "range_in_decades": 1.3, "H's_rate_over_D's": 0.9}}}, {"hop": "the proton moves to another O", "saddles_on_the_way": 1, "H_moves_Å": [2.46], "film's_change": {"furthest_move": "O by 0.49 Å", "bonds_made": "1 Zn–O"}, "saddle": {"its_unstable_mode_moves_most": "H", "hydrogen": [{"nearest_O_Å": 1.159, "next_O_Å": 1.32, "between_those_O_Å": 2.46, "nearest_O's_metals": "Ga at 1.87 Å (4 O), Zn at 2.09 Å (4 O), Zn at 2.14 Å (5 O)", "Bader_charge_e": 0.61}], "atoms_within_3.5_Å_of_the_moving_H_xyz": "H 0.00 0.00 0.00; O -0.94 -0.01 -0.68; O 0.84 0.09 1.02; Zn -1.37 0.88 1.22; Ga -0.58 -1.52 -1.72; Ga 2.38 0.84 0.32; O 0.90 -2.24 -1.07; Zn 0.34 -0.90 2.63; O 1.61 2.30 -0.57; O -1.69 -0.44 2.56; Zn -2.80 0.77 -1.21; O -1.00 2.75 1.59; Ga 0.92 -3.18 0.51; Zn 0.19 3.37 0.15; O 0.25 -2.75 2.12", "imaginary_wavenumber_cm⁻¹": 702}, "end": {"hydrogen_is": "a hydroxyl", "hydrogen": [{"nearest_O_Å": 0.975, "next_O_Å": 2.25, "between_those_O_Å": 3.15, "nearest_O's_metals": "Ga at 1.93 Å (4 O), Zn at 2.07 Å (4 O), Zn at 2.21 Å (5 O)", "Bader_charge_e": 0.6}]}, "end_over_the_start_eV": {"r²SCAN": 0.3, "HSE06": 0.3, "DD-PBE0": 0.3, "HISS": 0.28, "HSE06, relaxed": 0.31}, "barrier_eV": {"r²SCAN": 0.71, "HSE06": 0.71, "DD-PBE0": 0.71, "HISS": 0.71, "HSE06, relaxed": 0.71}, "barrier's_range_across_methods": {"eV": 0.01, "percent_of_their_mean": 1}, "zero-point_change_eV": -0.1, "rates": {"100 °C": {"prefactor_THz": 210.0, "log10_of_the_rate_per_second": {"r²SCAN": 4.8, "HSE06": 4.8, "DD-PBE0": 4.8, "HISS": 4.7, "HSE06, relaxed": 4.7}, "range_in_decades": 0.1, "H's_rate_over_D's": 3.1}, "250 °C": {"prefactor_THz": 88.0, "log10_of_the_rate_per_second": {"r²SCAN": 7.2, "HSE06": 7.1, "DD-PBE0": 7.1, "HISS": 7.1, "HSE06, relaxed": 7.1}, "range_in_decades": 0.1, "H's_rate_over_D's": 2.2}, "400 °C": {"prefactor_THz": 58.0, "log10_of_the_rate_per_second": {"r²SCAN": 8.5, "HSE06": 8.5, "DD-PBE0": 8.5, "HISS": 8.4, "HSE06, relaxed": 8.5}, "range_in_decades": 0.1, "H's_rate_over_D's": 1.9}}}, {"hop": "the proton moves to another O", "saddles_on_the_way": 2, "H_moves_Å": [4.14], "film's_change": {"furthest_move": "Zn by 0.93 Å", "move_over_0.5_Å": "1 Zn and 1 O", "bonds_broken": "1 Zn–O", "bonds_made": "2 Zn–O"}, "saddle": {"its_unstable_mode_moves_most": "H", "hydrogen": [{"nearest_O_Å": 1.04, "next_O_Å": 1.51, "between_those_O_Å": 2.53, "nearest_O's_metals": "Ga at 1.88 Å (4 O), Zn at 1.96 Å (4 O)", "Bader_charge_e": 0.63}], "atoms_within_3.5_Å_of_the_moving_H_xyz": "H 0.00 0.00 0.00; O 0.85 -0.05 -0.59; O -1.00 -0.03 1.13; Zn 1.41 -1.48 0.63; Ga 1.44 1.72 -0.40; Ga -2.51 0.66 0.50; Zn -1.30 -0.50 -2.30; O -2.25 0.95 -1.36; O -0.01 2.74 -0.93; O 0.87 -1.38 2.48; Ga -0.94 -1.10 2.60; O 1.72 2.02 1.39; O 1.05 -3.08 -0.37; O -1.67 -2.30 -1.80", "imaginary_wavenumber_cm⁻¹": 48}, "end": {"hydrogen_is": "a hydroxyl", "hydrogen": [{"nearest_O_Å": 0.976, "next_O_Å": 2.3, "between_those_O_Å": 2.81, "nearest_O's_metals": "Ga at 1.91 Å (4 O), Zn at 2.02 Å (4 O), Zn at 2.18 Å (4 O)", "Bader_charge_e": 0.58}]}, "end_over_the_start_eV": {"r²SCAN": 0.62, "HSE06": 0.66, "DD-PBE0": 0.65, "HISS": 0.64, "HSE06, relaxed": 0.66}, "barrier_eV": {"r²SCAN": 0.84, "HSE06": 0.86, "DD-PBE0": 0.86, "HISS": 0.86, "HSE06, relaxed": 0.86}, "barrier's_range_across_methods": {"eV": 0.02, "percent_of_their_mean": 2}, "zero-point_change_eV": -0.02, "rates": {"100 °C": {"prefactor_THz": 15.0, "log10_of_the_rate_per_second": {"r²SCAN": 1.8, "HSE06": 1.6, "DD-PBE0": 1.6, "HISS": 1.6, "HSE06, relaxed": 1.6}, "range_in_decades": 0.2, "H's_rate_over_D's": 1.1}, "250 °C": {"prefactor_THz": 15.0, "log10_of_the_rate_per_second": {"r²SCAN": 5.0, "HSE06": 4.9, "DD-PBE0": 4.9, "HISS": 4.9, "HSE06, relaxed": 4.9}, "range_in_decades": 0.2, "H's_rate_over_D's": 1.0}, "400 °C": {"prefactor_THz": 15.0, "log10_of_the_rate_per_second": {"r²SCAN": 6.9, "HSE06": 6.7, "DD-PBE0": 6.7, "HISS": 6.7, "HSE06, relaxed": 6.7}, "range_in_decades": 0.1, "H's_rate_over_D's": 1.0}}}], "notes": ["It also shifts to and from a neighbouring place, over less than 0.2 eV and with too low a barrier back to count as a hop."]}, {"charge": "−1", "start": {"hydrogen_is": "H on metal", "hydrogen": [{"nearest_O_Å": 2.58, "its_metals": "Zn at 1.64 Å (4 O), Zn at 1.66 Å (3 O)", "Bader_charge_e": -0.46}]}, "search": "22 relaxations at neighbouring places, 16 NEBs and 25 saddles", "hops": [{"hop": "H moves among the metals", "saddles_on_the_way": 3, "H_moves_Å": [3.72], "film's_change": {"furthest_move": "O by 1.44 Å", "move_over_0.5_Å": "1 O", "bonds_broken": "1 Zn–O", "bonds_made": "1 Zn–O"}, "saddle": {"its_unstable_mode_moves_most": "H", "hydrogen": [{"nearest_O_Å": 2.442, "its_metals": "Zn at 1.69 Å (4 O), Zn at 1.75 Å (3 O)", "Bader_charge_e": -0.42}], "atoms_within_3.5_Å_of_the_moving_H_xyz": "H 0.00 0.00 0.00; Zn 0.03 -1.65 -0.36; Zn 0.08 1.18 1.29; O 0.61 -0.77 -2.24; O -1.72 0.65 1.70; Zn -1.27 0.02 -2.35; O -0.50 -2.22 1.54; O 1.84 1.83 0.99; Zn 1.48 -1.87 1.74; Zn -2.94 -0.13 0.44; O -2.68 0.95 -1.27; O 1.94 -2.47 -0.07; Zn -1.42 -0.97 2.76; Zn 1.79 2.90 -0.59; Zn 2.37 -1.81 -1.80; Ga 1.30 0.70 -3.17", "imaginary_wavenumber_cm⁻¹": 44}, "end": {"hydrogen_is": "H on metal", "hydrogen": [{"nearest_O_Å": 2.459, "its_metals": "Zn at 1.69 Å (4 O), Zn at 1.79 Å (4 O), Zn at 1.85 Å (4 O)", "Bader_charge_e": -0.48}]}, "end_over_the_start_eV": {"r²SCAN": 0.13, "HSE06": 0.07, "DD-PBE0": 0.04, "HISS": 0.0, "HSE06, relaxed": 0.08}, "barrier_eV": {"r²SCAN": 0.39, "HSE06": 0.45, "DD-PBE0": 0.46, "HISS": 0.52, "HSE06, relaxed": 0.45}, "barrier's_range_across_methods": {"eV": 0.12, "percent_of_their_mean": 27}, "zero-point_change_eV": -0.04, "other_saddles_that_slow_it": [{"over_r²SCAN's_highest_eV": {"r²SCAN": -0.05, "HSE06": -0.12, "DD-PBE0": -0.15, "HISS": -0.23}, "imaginary_wavenumber_cm⁻¹": 97, "zero-point_change_eV": 0.01, "prefactor_THz": {"100 °C": 1.9, "250 °C": 2.1, "400 °C": 2.2}}], "rates": {"100 °C": {"prefactor_THz": 7.0, "log10_of_the_rate_per_second": {"r²SCAN": 7.3, "HSE06": 6.8, "DD-PBE0": 6.6, "HISS": 5.8, "HSE06, relaxed": 6.7}, "range_in_decades": 1.5, "H's_rate_over_D's": 1.2}, "250 °C": {"prefactor_THz": 5.3, "log10_of_the_rate_per_second": {"r²SCAN": 8.7, "HSE06": 8.4, "DD-PBE0": 8.2, "HISS": 7.7, "HSE06, relaxed": 8.3}, "range_in_decades": 1.0, "H's_rate_over_D's": 1.1}, "400 °C": {"prefactor_THz": 4.6, "log10_of_the_rate_per_second": {"r²SCAN": 9.4, "HSE06": 9.2, "DD-PBE0": 9.1, "HISS": 8.8, "HSE06, relaxed": 9.2}, "range_in_decades": 0.7, "H's_rate_over_D's": 1.1}}, "notes": ["Its rates, and H's over D's (in r²SCAN), count the other saddle given too, while the barrier and the prefactor beside them are those of r²SCAN's highest alone. A height over it is from single points at both saddles, as the search left them, with spin tested only at a narrow gap. Relaxed HSE06 takes HSE06's."]}, {"hop": "from H on metal to a hydroxyl", "saddles_on_the_way": 2, "H_moves_Å": [2.46], "film's_change": {"furthest_move": "Zn by 1.62 Å", "move_over_0.5_Å": "2 Zn and 1 O", "bonds_broken": "2 Zn–O", "bonds_made": "2 Zn–O"}, "saddle": {"its_unstable_mode_moves_most": "H", "hydrogen": [{"nearest_O_Å": 1.42, "next_O_Å": 2.38, "between_those_O_Å": 2.7, "nearest_O's_metals": "Zn at 1.98 Å (4 O), Zn at 2.10 Å (4 O), Zn at 2.25 Å (5 O)", "its_metals": "Zn at 1.73 Å (3 O), Zn at 1.99 Å (3 O), Zn at 2.00 Å (4 O), Zn at 2.14 Å (4 O)", "Bader_charge_e": -0.03}], "atoms_within_3.5_Å_of_the_moving_H_xyz": "H 0.00 0.00 0.00; O -1.13 -0.82 -0.26; Zn 1.70 -0.24 0.21; Zn 0.41 1.95 0.09; Zn 0.10 -0.85 -1.81; Zn -1.53 0.33 1.45; O -1.53 1.82 0.16; O 2.00 -1.39 -1.41; Zn -2.66 0.68 -0.96; O 1.67 -1.21 2.06; O -0.40 0.51 2.98; O 0.63 0.46 -3.24", "imaginary_wavenumber_cm⁻¹": 1170}, "end": {"hydrogen_is": "a hydroxyl", "hydrogen": [{"nearest_O_Å": 0.969, "next_O_Å": 2.58, "between_those_O_Å": 2.9, "nearest_O's_metals": "Zn at 2.02 Å (4 O), Zn at 2.19 Å (5 O), Zn at 2.22 Å (5 O)", "Bader_charge_e": 0.55}], "trapped_electrons": {"of_the_highest_filled_level": "Zn with 3 O has 17% (and gains 0.53 e), Zn with 3 O has 17% (and gains 0.41 e), Zn with 4 O has 6% (and gains 0.09 e)", "closest_of_those_metals": "Zn–Zn at 2.43 Å, against 3.18 in the perfect film"}}, "end_over_the_start_eV": {"r²SCAN": 0.08, "HSE06": 0.1, "DD-PBE0": 0.17, "HISS": 0.33, "HSE06, relaxed": 0.09}, "barrier_eV": {"r²SCAN": 0.96, "HSE06": 1.02, "DD-PBE0": 1.09, "HISS": 1.24, "HSE06, relaxed": 1.02}, "barrier's_range_across_methods": {"eV": 0.28, "percent_of_their_mean": 26}, "zero-point_change_eV": -0.09, "rates": {"100 °C": {"prefactor_THz": 420.0, "log10_of_the_rate_per_second": {"r²SCAN": 1.6, "HSE06": 0.8, "DD-PBE0": -0.1, "HISS": -2.2, "HSE06, relaxed": 0.8}, "range_in_decades": 3.8, "H's_rate_over_D's": 3.7}, "250 °C": {"prefactor_THz": 140.0, "log10_of_the_rate_per_second": {"r²SCAN": 4.9, "HSE06": 4.3, "DD-PBE0": 3.6, "HISS": 2.2, "HSE06, relaxed": 4.3}, "range_in_decades": 2.7, "H's_rate_over_D's": 2.2}, "400 °C": {"prefactor_THz": 94.0, "log10_of_the_rate_per_second": {"r²SCAN": 6.8, "HSE06": 6.3, "DD-PBE0": 5.8, "HISS": 4.7, "HSE06, relaxed": 6.3}, "range_in_decades": 2.1, "H's_rate_over_D's": 1.9}}, "notes": ["At the end, in r²SCAN, the highest filled level lies over the conduction edge or within 0.3 eV of it, so in a larger cell the band may take its electrons."]}]}], "note_on_the_runs": "A run of rough relaxations has up to four, with the time of all and the steps of the longest.", "run_times": ["rough r²SCAN relaxations of a search, in our DFT code, 15 runs (157 atoms): 220 to 2,146 s each on 4 vCPUs (AMD EPYC, Intel Xeon).", "rough r²SCAN bands, with their saddles and descents, in our DFT code, 56 runs (157 atoms): 322 to 6,977 s each on 4 vCPUs (AMD EPYC, Intel Xeon).", "rough r²SCAN bands, with their saddles and descents, in our DFT code, 43 runs (157 atoms): 95 to 1,771 s each on 8 vCPUs (AMD EPYC, AMD EPYC 9755, Intel Xeon).", "a rough r²SCAN saddle and its descents, in our DFT code (157 atoms): 324 s on 4 vCPUs (AMD EPYC 9755).", "r²SCAN saddle search and single point, in our DFT code, 2 runs (157 atoms): 287 to 404 s each on 8 vCPUs (AMD EPYC 9755, Intel Xeon).", "single points in HSE06, DD-PBE0, HISS, with the search for lower states, in our DFT code, 10 runs (157 atoms): 35 to 50 s each on one H100.", "HSE06 saddle search and single point, in our DFT code, 5 runs (157 atoms): 23 to 63 s each on one H100.", "r²SCAN relaxation and single point, in our DFT code (157 atoms): 206 s on 8 vCPUs (AMD EPYC 9755).", "HSE06 relaxation and single point, in our DFT code, 5 runs (157 atoms): 19 to 24 s each on one H100.", "the whole cell's rough r²SCAN force constants, by finite differences, in our DFT code, 8 runs (157 atoms): 145 to 198 s each on one H100.", "r²SCAN saddle search and single point, in our DFT code, 3 runs (157 atoms): 15 to 22 s each on one H100.", "r²SCAN relaxation and single point, in our DFT code, 4 runs (157 atoms): 12 s each on one H100.", "single points in r²SCAN, HSE06, DD-PBE0, HISS, with the search for lower states, in our DFT code, 2 runs (157 atoms): 37 s each on one H100."]}